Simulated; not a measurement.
{"formula": "V4Co5As5", "space_group": "I-4", "property": "band gap under pressure", "method": {"name": "r²SCAN, from cells of slightly less and more volume with the shape and atoms relaxed, at 0 K", "program": "dft", "known_error": "In our tests of r²SCAN on nine mostly stiff crystals without moments, the gap's dE/d ln V was on average 1.0 eV from the measured one and its dE/dP 7 meV per GPa, though a soft crystal's error per GPa can be many times that."}, "caution": "Some of these results are doubtful; see the notes after them.", "values": {"gap_slope_with_pressure_meV_per_GPa": 2.2, "gap_slope_with_log_volume_eV": -0.4, "least_direct_gap_slope_with_log_volume_eV": -0.73, "hydrostatic_bulk_modulus_GPa": 176}, "structure": {"cell": {"a": 8.567, "c": 5.46}, "sites": [["V", "8g", 0.0986, 0.201, 0.2541], ["Co", "2a", 0, 0, 0], ["Co", "8g", 0.1066, 0.7109, 0.4824], ["As", "2c", 0, 0.5, 0.25], ["As", "8g", 0.0922, 0.2115, 0.7551]], "relaxed_in": "r²SCAN", "starting_structure": "a calculated one from the Open Quantum Materials Database"}, "ground_state": {"method": "r²SCAN", "program": "dft", "energy_above_hull_meV_per_atom": 0, "band_gap_eV": 0.9, "magnetic_order": "none"}, "notes_on_the_results": {"notes": ["With 2% less and more volume (steps of 0.02 in ln V), and the shape and atoms relaxed, the pressure changes by +3.69 and −3.36 GPa, which is a bulk modulus of 176 GPa. Each 1% of volume changes a by 0.34% and c by 0.32%.", "The r²SCAN gap changes by +8 meV when squeezed and by −8 meV when stretched, so dE/d ln V is −0.40 eV and dE/dP is 2.2 meV per GPa.", "The least direct gap changes by +14 meV when squeezed and by −15 meV when stretched, so its dE/d ln V is −0.73 eV and its dE/dP is 4.1 meV per GPa.", "A slope of under 1 eV in the volume is within the method's error, so even its sign is unsure.", "The remaining notes are on the crystal's structure and ground state.", "At its size, the gap in r²SCAN is typically 20 to 40% too narrow, by our tests, and can be under half the real one."]}, "run_times": {"this_property": ["r²SCAN relaxation in a fixed cell, 5 runs (14 atoms, 180 k-points): from 13 s (1 step) to 23 s (4 steps) on 16 vCPUs (AMD EPYC), summing to 88 s.", "r²SCAN single point with band energies, 3 runs (14 atoms, 108 k-points, bands at 29 k-points): 24 to 26 s each on 4 vCPUs (AMD EPYC), summing to 74 s.", "Together these used 28 vCPU-minutes."]}}